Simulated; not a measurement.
{"formula": "BaY2NiO5", "space_group": "Immm", "property": "orbital make-up of the electronic states", "method": {"name": "r²SCAN+U (U = 2.4 eV on Ni), with Löwdin's projections of the states", "program": "our DFT code", "known_error": "In our tests on eleven compounds of Cr to Ni, VASP's U, which acts on other orbitals than our DFT code's, gave the d states 1 to 9 points more of the valence edge, in one made the lowest empty state another band's, and moved the d states' centre up by up to 0.4 eV and the anion's p down by up to 0.6 in the five where those were compared, while another choice of orbitals often changes a share by 10 to 60% of itself."}, "notes": ["Our DFT code projects the states on free atoms' orbitals, made orthogonal by Löwdin's method, and our own script averages over energy, so counts and shares are approximate.", "A shell's centre is the mean energy of the middle 80% of its filled states, over all its element's atoms, and its marks are the means around their 10% and 90% points. Its count includes its share of the bonds, so a formally empty shell has one too.", "What a shell has below the lowest energy that is counted, as in the 2s bands of N, O and F, is left out, so its count can be short.", "Energies are from the valence-band top, and states are counted down to −12 eV, or −17 for Ba 5p. A shell may have gaps between its marks, so its centre is a mean and needn't be a level. Weight in a distant band can pull a mark far out, and the centre too.", "The U lowers the filled states of the shell that it acts on and raises the empty ones, so these figures depend on its size.", "The shares of the highest filled and the lowest empty state are means over any states that are degenerate with them. Those within 0.3 eV can differ, since a flatter band nearby can outweigh that state.", "The rest of the states lies in shells that aren't named, such as most elements' outer s, or in no orbital, as between the atoms. Most metals' empty p shells aren't projected on, so their neighbours' counts and shares take in part of that weight.", "The empty d shell of Ba is projected on for the shares, and not for the counts.", "The d shells of Ba and Y are wide enough to take in part of the neighbours' states, so their weight in the filled states can be too high.", "These states are calculated without spin–orbit coupling, which would split Ba 5p.", "The remaining notes are on the crystal's structure and ground state.", "A real form can lie above another if it is made at high pressure or temperature. DFT can also misrank two forms, as r²SCAN puts rutile above anatase, and hcp Co above bcc.", "In our tests on oxides of divalent Mn or Ni, the gap in r²SCAN with a U was mostly too narrow, by up to 1.8 eV.", "r²SCAN+U can choose the wrong magnetic order, or give one to a crystal that really has none."], "caution": "The crystal's structure or ground state is in some doubt; see the notes after the results.", "values": {"filled_shells": {"Ba 5p": {"electrons_per_atom": 5.9, "centre_eV": -11.84, "lower_mark_eV": -12.1, "upper_mark_eV": -11.0}, "Y 4d": {"electrons_per_atom": 1.3, "centre_eV": -3.05, "lower_mark_eV": -4.7, "upper_mark_eV": -1.5}, "Ni 3d": {"electrons_per_atom": 8.2, "centre_eV": -2.92, "lower_mark_eV": -5.1, "upper_mark_eV": -0.7}, "O 2p": {"electrons_per_atom": 5.1, "centre_eV": -2.45, "lower_mark_eV": -4.4, "upper_mark_eV": -1.0}}, "shares_within_0.3_eV_of_the_valence_band_top_percent": {"O 2p": 61, "Ni 3d": 32, "Y 4d": 2, "Ba 5d": 1, "the rest": 4}, "shares_within_0.3_eV_of_the_conduction_band_bottom_percent": {"Ba 5d": 57, "Y 4d": 32, "O 2p": 7, "Ni 3d": 1, "the rest": 4}, "shares_of_the_highest_filled_state_percent": {"O 2p": 65, "Ni 3d": 28, "Y 4d": 2, "Ba 5d": 1, "the rest": 4}, "shares_of_the_lowest_empty_state_percent": {"Ba 5d": 61, "Y 4d": 30, "O 2p": 5, "the rest": 4}}, "structure": {"cell": {"a": 3.772, "b": 5.761, "c": 11.347}, "sites": [["Ba", "2a", 0, 0, 0], ["Y", "4j", 0.5, 0, 0.297], ["Ni", "2c", 0.5, 0.5, 0], ["O", "2d", 0.5, 0, 0.5], ["O", "8l", 0, 0.2404, 0.3507]], "relaxed_in": "r²SCAN+U (U = 2.4 eV on Ni)", "starting_structure": "a measured one from the Crystallography Open Database"}, "ground_state": {"method": "r²SCAN+U", "program": "our DFT code", "energy_above_hull_meV_per_atom": 9, "magnetic_order": "antiferromagnetic"}, "notes_on_the_results": {"notes": ["The highest energy at which Ba 5p holds most of the states is −11.41 eV, and the next band begins 5.00 eV above that.", "The remaining notes are on the crystal's structure and ground state.", "The crystal lies 9 meV per atom above another structure of this formula, one built by analogy with a form of BaY₂CoO₅, in space group Pnma."]}, "run_times": {"this_property": ["Our DFT code, r²SCAN+U single point with density of states, 2 runs (18 atoms, 100 k-points, 968-point k-mesh for the density of states, spin-polarised): 46 to 92 s each on 16 vCPUs.", "Of these, the runs added for the analysis of the shells used 12 vCPU-minutes.", "Of these, the runs added for the analysis of the band edges used 25 vCPU-minutes."]}}